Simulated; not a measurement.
{"formula": "Ca2Co2As2N", "space_group": "C2/m", "property": "plasma frequency and Fermi velocity", "method": {"name": "r²SCAN", "program": "The DFT code and BoltzTraP2 26.3.1", "known_error": "In our tests on 28 metals, its plasma frequencies missed the measured ones by 13% in the median and were mostly too high, most of all in the magnets Fe and FeSn, at 1.7 and 2.6 times the measured."}, "notes": ["BoltzTraP2 interpolated the bands from 3497 irreducible k-points. The sums over the Fermi surface are at 300 K, without spin–orbit coupling, averaged over magnetic domains. The plasma frequency is Drude's, unscreened. All electrons are taken to have one mean free path λ, which isn't calculated. Correlations that make electrons heavier are left out.", "These are the figures of the magnetic order that is given, and can change much with that order.", "The remaining notes are on the crystal's structure and ground state.", "A non-collinear magnetic order, of which none was calculated, may be lower.", "r²SCAN can give a metal moments that are too large, or that the real one lacks, and can choose the wrong order."], "caution": "The crystal's structure or ground state is in some doubt; see the notes after the results.", "structure": {"cell": {"a": 10.981, "b": 3.791, "c": 6.823, "beta": 123.73}, "sites": [["Ca", "4i", 0.4456, 0, 0.7101], ["Co", "4i", 0.1809, 0, 0.0633], ["As", "4i", 0.1789, 0, 0.7166], ["N", "2a", 0, 0, 0]], "relaxed_in": "r²SCAN", "starting_structure": "a calculated one from the Alexandria database"}, "values": {"plasma_frequency_eV": 1.77, "rms_fermi_velocity_1e5_m_per_s": 2.29, "resistivity_times_mean_free_path_1e-16_ohm_m2": 38.8, "lowest_plasma_frequency_eV": 1.49, "highest_plasma_frequency_eV": 2.15, "resistivity_times_mean_free_path_along_best_axis_1e-16_ohm_m2": 26.7, "resistivity_times_mean_free_path_along_worst_axis_1e-16_ohm_m2": 51.6}, "ground_state": {"method": "r²SCAN", "program": "dft", "energy_above_hull_meV_per_atom": 9, "magnetic_order": "antiferromagnetic"}, "notes_on_the_results": {"notes": ["The plasma frequency is 2.15 eV at 14° from the normal to the bc plane, 1.59 along b and 1.49 at 14° from c, with a root mean square of 1.77. On their own k-mesh, these sums have 0.38 states per eV and atom at the Fermi level.", "The resistivity times λ is 26.7 × 10⁻¹⁶ Ω m² at 15° from a, 48.9 along b and 51.6 at 15° from the normal to the ab plane, with a harmonic mean of 38.8.", "The remaining notes are on the crystal's structure and ground state.", "In its magnetic order, a distortion strains the crystal by up to 0.8% and shifts atoms by up to 0.04 Å, which is averaged out in the structure that is given."]}, "run_times": {"this_property": ["r²SCAN single point with band energies, 13 runs (14 atoms, 576 k-points, spin-polarised): from 92 s (bands at 170 k-points) to 2.7 min (bands at 583 k-points) on 16 vCPUs (AMD EPYC), summing to 27 min.", "BoltzTraP2, band interpolation and Boltzmann transport, 3 runs (14 atoms, 14 bands): from 3 s (170 irreducible k-points) to 9 s (1,234 irreducible k-points) on 4 vCPUs (AMD EPYC), summing to 16 s.", "BoltzTraP2, band interpolation and Boltzmann transport (14 atoms, 14 bands, 3,497 irreducible k-points): 40 s on 32 vCPUs (AMD EPYC).", "Together these used 7.6 vCPU-hours."]}}